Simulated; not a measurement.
{"material": "amorphous Si₇₄Mg₂₆ oxide", "family": "silicate glasses and oxynitrides", "design": {"base": "Si", "second": "Mg", "second_percent": 26, "third": null, "third_percent": 0, "fourth": null, "fourth_percent": 0, "nitrogen": 0}, "nominal_atomic_percent": {"Mg": 9.49, "O": 63.5, "Si": 27.01}, "method": "One cell of this glass, which learned potentials quenched from the melt and DFT then relaxed. One cell's values scatter about the glass's. Springs kept the hot anions from pairing. So fast a quench leaves more disorder than a real glass has, and the composition may really crystallise or unmix. VASP then calculated the cells in r²SCAN+rVV10 at one k-point, without spin. A cell counts as relaxed if no force is over 0.15 eV/Å. A learned potential proposes how the ions follow a strain or a field, and directions in which it slides are pinned. That can leave one cell's modulus a fifth too high. The moduli are Voigt's averages, an upper bound. Neighbours are counted within 1.32 times the cation's usual distance to its three nearest anions, and their means are over the cations. The mean bond length averages each kind of bond's median. The formation energy is from the elements' crystals and molecules, whose runs had their own cutoff and k-meshes, with no correction. The electrons' responses are plain r²SCAN's. The spectrum is of independent electrons on a finer mesh, with the empty bands raised by HSE06's shift. Tauc's line is fitted where α is 30,000 to 200,000 per cm, and no gap is given where it ends well below the cells' lowest transitions. The index is at 633 nm, from ε∞ in a finite field, with that spectrum's dispersion.", "check_against_measurements": {"summary": "Against measurements on dense films and bulk glasses of oxides and oxynitrides, this method's mean error, and its root-mean-square error in a change, were: density 1% low and 5% (45 cases); Young's modulus 18% low and 21% (29 cases); index 1% high and 3% (34 cases); dielectric constant κ 3% low and 37% (76 cases); Tauc gap 13% low and 23% (31 cases, and 1 with no value). Over amorphous materials of all sorts, they were 1% high and 2% for 50 bond lengths, and 1% high and 13% for 53 coordination numbers. No formation energy or thermal conductivity was compared.", "properties": {"density": {"bar": "met", "least_change_taken_as_resolved": "12%"}, "Young's modulus": {"bar": "missed, with an error in a change of 21% (23% among films), against a bar of 11% and 64% for predicting no change", "least_change_taken_as_resolved": "26%"}, "refractive index": {"bar": "missed, with an error in a change of 4.1% among films, against a bar of 3.5% and 19% for predicting no change", "least_change_taken_as_resolved": "7%"}, "dielectric constant κ": {"bar": "missed, with an error in a change of 37% (45% among films), against a bar of 15% and 90% for predicting no change", "least_change_taken_as_resolved": "57%"}, "Tauc gap": {"bar": "missed, with an error in a change of 23%, against a bar of 9% and 39% for predicting no change", "least_change_taken_as_resolved": "26%"}, "mean bond length": {"bar": "missed, with an error in a change of 2.7% among films, against a bar of 2% and 22% for predicting no change", "least_change_taken_as_resolved": "4%"}, "mean coordination number": {"bar": "missed, with an error in a change of 13% (15% among films), against a bar of 10% and 69% for predicting no change", "least_change_taken_as_resolved": "17%"}}}, "atoms_in_the_cell": {"Mg": 9, "O": 63, "Si": 27}, "density_g_per_cm3": 2.484, "youngs_modulus_gpa": 71.045, "mean_coordination": 4.083, "mean_bond_length_angstrom": 1.731, "formation_energy_ev_per_atom": -2.938, "static_dielectric_constant": 5.267, "refractive_index": 1.529, "tauc_gap_ev": 6.152, "bulk_modulus_gpa": 47.238, "shear_modulus_gpa": 28.433, "electronic_dielectric_constant": 2.31, "hse06_gap_between_levels_at_gamma_ev": 5.628, "failures": [], "structure_from_the_learned_potential": {"cubic_cell_side_angstrom": 11.035, "positions_angstrom": {"Mg": [[1.28, 5.89, 5.915], [9.804, 3.432, 6.997], [7.559, 2.654, 2.904], [0.321, 0.643, 5.324], [4.253, 9.448, 2.484], [8.084, 0.582, 0.786], [7.468, 4.786, 5.037], [0.814, 3.725, 9.989], [2.219, 9.527, 4.477]], "O": [[8.309, 8.654, 9.081], [9.43, 9.906, 0.199], [4.22, 6.528, 8.632], [10.003, 3.532, 10.421], [4.175, 9.732, 4.378], [1.927, 5.474, 3.022], [9.101, 1.501, 7.898], [4.631, 8.756, 0.71], [0.511, 3.455, 8.022], [8.769, 3.789, 3.92], [2.761, 2.357, 6.793], [8.605, 9.249, 4.521], [7.892, 4.151, 6.958], [5.978, 6.702, 1.788], [7.445, 3.877, 9.601], [2.91, 4.635, 9.284], [5.72, 9.065, 8.842], [4.276, 5.58, 4.116], [7.813, 6.624, 4.814], [7.84, 0.372, 2.794], [10.844, 5.683, 1.495], [0.622, 0.954, 7.333], [2.728, 0.064, 0.075], [9.627, 7.276, 10.875], [8.002, 2.553, 0.969], [10.767, 4.744, 5.484], [3.902, 6.108, 0.284], [8.613, 7.129, 2.228], [6.548, 2.097, 7.955], [4.509, 10.101, 6.857], [2.186, 7.351, 4.78], [3.012, 9.218, 8.833], [9.864, 7.76, 6.199], [3.874, 2.404, 10.985], [6.531, 10.645, 4.977], [7.304, 8.278, 6.721], [7.622, 0.626, 10.001], [7.344, 8.518, 0.474], [6.109, 3.669, 3.936], [4.346, 0.389, 9.125], [10.078, 10.042, 7.588], [0.706, 9.274, 10.145], [5.329, 4.333, 7.791], [3.4, 3.177, 4.426], [1.755, 3.921, 0.894], [10.692, 0.562, 9.725], [2.375, 10.078, 2.522], [2.084, 1.904, 9.301], [3.581, 7.479, 2.542], [2.12, 0.77, 4.78], [0.893, 8.163, 7.689], [0.202, 3.538, 3.051], [7.323, 10.679, 7.601], [1.886, 7.032, 9.866], [2.902, 5.196, 6.663], [2.446, 1.702, 2.038], [0.534, 9.723, 5.482], [10.339, 2.252, 5.293], [8.349, 5.088, 0.691], [4.197, 3.791, 2.106], [6.633, 9.02, 2.884], [4.646, 1.183, 5.377], [0.412, 0.123, 1.149]], "Si": [[4.554, 7.263, 1.205], [4.983, 10.641, 5.408], [8.356, 7.911, 5.509], [3.002, 6.497, 3.698], [3.327, 1.16, 10.089], [7.147, 9.142, 8.055], [4.567, 4.033, 3.696], [8.483, 3.674, 10.895], [10.296, 3.614, 4.402], [2.003, 0.213, 1.537], [7.474, 10.155, 3.774], [4.411, 9.926, 8.447], [0.877, 4.667, 2.134], [7.157, 7.797, 1.925], [3.119, 2.968, 1.272], [3.185, 1.841, 5.289], [6.818, 3.697, 8.098], [10.331, 0.477, 8.167], [1.639, 8.445, 9.117], [10.913, 10.456, 10.838], [3.889, 5.08, 7.867], [8.67, 8.556, 10.623], [3.239, 6.146, 9.868], [10.869, 8.923, 6.679], [1.541, 2.256, 7.793], [9.378, 6.24, 1.086], [7.561, 0.972, 8.477]]}}, "structure_relaxed_by_dft": {"cubic_cell_side_angstrom": 10.989, "positions_angstrom": {"Mg": [[1.243, 5.872, 5.872], [9.757, 3.427, 6.962], [7.532, 2.625, 2.892], [0.31, 0.615, 5.297], [4.207, 9.399, 2.433], [8.045, 0.609, 0.768], [7.447, 4.757, 4.997], [0.822, 3.722, 9.94], [2.208, 9.47, 4.467]], "O": [[8.282, 8.625, 9.027], [9.358, 9.887, 0.219], [4.165, 6.525, 8.589], [9.967, 3.538, 10.371], [4.167, 9.678, 4.325], [1.934, 5.422, 3.051], [9.039, 1.514, 7.86], [4.586, 8.675, 0.674], [0.507, 3.442, 7.982], [8.739, 3.771, 3.875], [2.772, 2.327, 6.779], [8.597, 9.22, 4.498], [7.861, 4.151, 6.911], [5.964, 6.651, 1.82], [7.401, 3.889, 9.554], [2.879, 4.611, 9.234], [5.686, 8.995, 8.794], [4.292, 5.565, 4.128], [7.764, 6.6, 4.744], [7.809, 0.397, 2.777], [10.832, 5.661, 1.491], [0.62, 0.94, 7.311], [2.726, 0.064, 0.092], [9.631, 7.266, 10.816], [7.963, 2.563, 0.959], [10.715, 4.718, 5.441], [3.913, 6.02, 0.291], [8.628, 7.131, 2.224], [6.489, 2.113, 7.905], [4.459, 10.042, 6.812], [2.178, 7.329, 4.78], [2.971, 9.188, 8.797], [9.81, 7.706, 6.182], [3.921, 2.384, 10.942], [6.517, 10.594, 4.959], [7.259, 8.236, 6.67], [7.558, 0.619, 9.948], [7.302, 8.426, 0.452], [6.096, 3.624, 3.945], [4.35, 0.377, 9.085], [10.008, 10.005, 7.566], [0.69, 9.26, 10.141], [5.297, 4.354, 7.737], [3.375, 3.171, 4.409], [1.78, 3.902, 0.878], [10.621, 0.592, 9.7], [2.332, 10.016, 2.51], [2.084, 1.899, 9.279], [3.559, 7.426, 2.53], [2.108, 0.755, 4.755], [0.85, 8.104, 7.708], [0.218, 3.483, 3.022], [7.257, 10.641, 7.55], [1.875, 7.008, 9.894], [2.854, 5.174, 6.614], [2.483, 1.701, 2.045], [0.538, 9.662, 5.488], [10.294, 2.224, 5.271], [8.32, 5.104, 0.679], [4.214, 3.792, 2.103], [6.624, 8.995, 2.855], [4.638, 1.174, 5.334], [0.393, 0.178, 1.165]], "Si": [[4.544, 7.192, 1.207], [4.964, 10.581, 5.372], [8.317, 7.872, 5.467], [3.004, 6.465, 3.71], [3.335, 1.151, 10.051], [7.11, 9.1, 8.008], [4.561, 4.017, 3.7], [8.443, 3.685, 10.841], [10.259, 3.578, 4.366], [1.989, 0.226, 1.548], [7.458, 10.121, 3.752], [4.382, 9.865, 8.406], [0.9, 4.63, 2.13], [7.147, 7.747, 1.928], [3.147, 2.964, 1.262], [3.173, 1.828, 5.265], [6.777, 3.709, 8.048], [10.267, 0.491, 8.14], [1.612, 8.409, 9.123], [10.844, 10.444, 10.817], [3.847, 5.077, 7.815], [8.635, 8.522, 10.571], [3.221, 6.112, 9.845], [10.806, 8.873, 6.681], [1.54, 2.242, 7.766], [9.376, 6.232, 1.076], [7.498, 0.983, 8.425]]}}, "run_times": ["melt and quench on the learned potential PET-MAD-S 1.6 (with VASP's single points, to correct its pressure), 6 runs (99 to 101 atoms): 4,742 to 7,083 s each on 4 vCPUs (AMD EPYC, Intel Xeon).", "r²SCAN+rVV10 relaxation in VASP, 6 runs (99 to 101 atoms): 214 to 867 s each on 16 vCPUs (AMD EPYC, Intel Xeon).", "r²SCAN response to a field in VASP, 4 runs (99 to 101 atoms): 795 to 1,487 s each on 16 vCPUs (AMD EPYC, Intel Xeon).", "r²SCAN response to a field in VASP (again, by damped steps, as the Born charges had missed their sum rule) (99 atoms): 2,618 s on 16 vCPUs (AMD EPYC).", "r²SCAN+rVV10 force constants in VASP, 4 runs (99 to 101 atoms): 373 to 743 s each on 16 vCPUs (AMD EPYC, Intel Xeon).", "r²SCAN+rVV10 elastic constants in VASP, 6 runs (99 to 101 atoms): 732 to 1,144 s each on 16 vCPUs (AMD EPYC, Intel Xeon).", "HSE06 levels in VASP, 4 runs (99 to 101 atoms): 128 to 178 s each on 16 vCPUs (AMD EPYC).", "r²SCAN optical spectrum in VASP, 4 runs (99 to 101 atoms): 324 to 607 s each on 16 vCPUs (AMD EPYC, Intel Xeon)."]}